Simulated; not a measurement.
{"formula": "Sr3LaRhO6", "space_group": "R-3c", "property": "spin–orbit splittings at the band edges", "method": {"name": "r²SCAN with spin–orbit coupling", "program": "dft", "known_error": "In our tests on 11 semiconductors with no atom heavier than tellurium, r²SCAN's split-off energies were typically 5% under the measured ones (in Carrier and Wei, arXiv:cond-mat/0403409), while its gaps are usually too narrow, and its spin splittings have had only one test against measurement (Sakano et al., arXiv:1205.3005)."}, "notes": ["The bands, and so the gap, were made self-consistent with spin–orbit coupling, with no atom moved.", "The crystal has an inversion, which with time reversal keeps every level twofold, so no band's spins are split.", "Coordinates of k are in the reciprocal axes of the conventional cell.", "The remaining notes are on the crystal's structure and ground state.", "In our tests on compounds of Rh, Ir, Pd, Pt or Au with oxygen or a halogen, the gap in r²SCAN was typically 30 to 50% narrower than HSE06's, which may itself be too wide."], "values": {"r²SCAN_gap_without_the_coupling_eV": 2.3, "r²SCAN_gap_with_the_coupling_eV": 2.3, "valence_top_at": "near k = (0.51, 0.49, 0.01)", "conduction_bottom_at": "near k = (0.5, 0, 0.25)", "valence_spin_splitting_meV": 0, "valence_spin_splitting_coefficient_α_eV_Å": 0, "conduction_spin_splitting_meV": 0, "conduction_spin_splitting_coefficient_α_eV_Å": 0}, "structure": {"cell": {"a": 9.831, "c": 11.695}, "sites": [["Sr", "18e", 0.3714, 0, 0.25], ["La", "6a", 0, 0, 0.25], ["Rh", "6b", 0, 0, 0], ["O", "36f", 0.0263, 0.1853, 0.395]], "relaxed_in": "r²SCAN", "starting_structure": "a guess, made by putting other elements into another crystal's structure, and relaxing or resizing it with learned potentials"}, "ground_state": {"method": "r²SCAN", "program": "dft", "energy_above_hull_meV_per_atom": 0, "magnetic_order": "none"}, "notes_on_the_results": {"notes": ["Without the coupling, neither edge is a threefold level that lies clear of the other bands, so no split-off energy is given."]}, "run_times": {"this_property": ["r²SCAN+SOC single point with band energies (22 atoms, 32 k-points, with a search for the band edges over many further k-points): 19 s on 16 vCPUs (AMD EPYC)."]}}